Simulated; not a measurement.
{"material": "amorphous Ta₀.₉Al₀.₁O₂.₄ on monolayer WSe₂", "family": "amorphous insulators on monolayer channels", "design": {"channel": "WSe2", "host": "Ta", "guest": "Al", "share": 0.1, "nitrogen": 0}, "what": "one periodic stack of amorphous Ta₀.₉Al₀.₁O₂.₄ and monolayer WSe₂, with two interfaces", "formula": "Al3Ta31W12H8O86Se24", "method": "A stack is periodic, with one perfect trigonal prismatic sheet of 12 formula units between the two faces of a film of the insulator. The film was melted and quenched alone by the learned potential PET-MAD, with every mass set to 25 u, and four hydrogens on each face, which extra anions balance (two H₂O in an oxide). Restraints kept it within 21 Å, the anions apart, and each hydrogen on an anion near its face. That potential, with D3's dispersion, laid the sheet on the film and set the stack's height. Then r²SCAN+rVV10 relaxed its atoms for up to about eight steps at Γ, and r²SCAN at one other k-point lined up the sheet and the film's middle by the potentials at their atoms. The insulator's edges are medians over 6 cells of the glass alone, which PET-MAD quenched and r²SCAN relaxed. They are from PBE0 with 1/ε∞ of exact exchange, in one snapshot of PET-MAD's zero-point and 300 K vibrations. The sheet is cut from the 2H crystal, as r²SCAN+rVV10 relaxes that. Its edges are the free sheet's in HSE06, each moved as spin–orbit coupling moves r²SCAN's. The code is our DFT code, but for the crystal, the spin–orbit shifts and the glass's ε∞, which are VASP's.", "check_against_measurements": {"summary": "This method failed its check, against 20 barriers for holes by photoemission on MoS₂ and WS₂ of one or more layers. A change of insulator was 1.31 eV off (root mean square), where 0.5 was allowed and predicting no change gives 1.28. The values were 1.0 eV off, and the worst, one each of TiO₂ and ZnO, 2.5 eV. Three changes of channel on silica were 0.95 eV off, against 0.57. Six conduction edges by internal photoemission were from 0.4 eV too low to 1.4 eV too high. These figures are from before hydrogen was tethered to the anions in the melt. The channel's gap, which the barrier for electrons subtracts, is unchecked, as are the density, the permittivity and the bonds.", "properties": {}}, "caveats": ["The barriers rest on the dipoles of the film's faces, which the potential and the assumed amount of hydrogen set, and the standard errors leave that out. The potential feels no long-range field, and nothing keeps a film unpolarised. So a stack's barriers are for the film's middle, between faces whose own can differ by 2 eV. An insulator that is grown on a sheet may meet it quite differently, and its screening of the sheet's gap isn't included.", "A stack has a gap if r²SCAN gives it over 0.3 eV at its one k-point. The others are averaged in, and the mean is unsound if they are the majority.", "By our own rule, a cell is partly crystallised if its cations' strongest Bragg peak is over half a perfect crystal's. Glassy ones have 0.15 to 0.4 of it, and some lie between.", "The hybrid's gaps of these glasses can miss those of real films by about 2 eV either way. Silica's is 9.9 eV against a measured 8.9 (Afanas'ev and Stesmans, 2000).", "The quick quench leaves defects in some films, such as molecules of water, or silicon with under four anions."], "this_stack": {"electron_barrier_ev": 0.793, "hole_barrier_ev": 3.188, "r2scan_gap_at_one_k_point_ev": 2.106}, "mean_of_all_stacks": {"electron_barrier_ev": 0.254, "hole_barrier_ev": 3.731, "percent_with_a_gap": 100.0}, "partly_crystallised": false, "strongest_bragg_peak_of_the_cations": 0.235, "closest_pair_across_without_hydrogen": {"atoms": "Se–O", "angstrom": 2.78}, "hydrogens_on_no_anion": 0, "oxygens_with_two_or_more_hydrogens": 1, "quench_ps": 14.4, "structure_from_learned_potential": {"lattice_angstrom": [[11.424, 0.0, 0.0], [-5.712, 9.894, 0.0], [0.0, 0.0, 25.016]], "sites_fractional": [["W", 0.1725, 0.7009, 0.0772], ["Se", 0.8399, 0.367, 0.0096], ["Se", 0.8383, 0.3642, 0.1422], ["W", 0.3379, 0.0307, 0.0748], ["Se", 0.0064, 0.7012, 0.0112], ["Se", 0.0048, 0.6989, 0.1437], ["W", 0.1734, 0.1987, 0.0756], ["Se", 0.8393, 0.8641, 0.0098], ["Se", 0.8383, 0.8664, 0.1428], ["W", 0.341, 0.5334, 0.0764], ["Se", 0.0073, 0.1995, 0.0092], ["Se", 0.0061, 0.1988, 0.1418], ["W", 0.5063, 0.8657, 0.0759], ["Se", 0.1743, 0.536, 0.0117], ["Se", 0.1721, 0.5315, 0.1427], ["W", 0.5066, 0.3658, 0.0749], ["Se", 0.1709, 0.0308, 0.0092], ["Se", 0.1743, 0.034, 0.1425], ["W", 0.6725, 0.6986, 0.0761], ["Se", 0.3396, 0.3666, 0.0092], ["Se", 0.3411, 0.3656, 0.1415], ["W", 0.8389, 0.0317, 0.0754], ["Se", 0.5062, 0.6988, 0.0095], ["Se", 0.5066, 0.6998, 0.1428], ["W", 0.6728, 0.1984, 0.0751], ["Se", 0.3383, 0.8634, 0.0093], ["Se", 0.3405, 0.8674, 0.1426], ["W", 0.8394, 0.5327, 0.0764], ["Se", 0.506, 0.1983, 0.0083], ["Se", 0.5041, 0.1971, 0.1399], ["W", 0.0058, 0.8664, 0.077], ["Se", 0.6743, 0.5331, 0.0091], ["Se", 0.6714, 0.5307, 0.1422], ["W", 0.0056, 0.3657, 0.0758], ["Se", 0.6725, 0.0316, 0.0088], ["Se", 0.6733, 0.0332, 0.142], ["O", 0.8293, 0.2815, 0.3234], ["O", 0.4406, 0.1517, 0.5468], ["O", 0.3898, 0.9265, 0.4063], ["Ta", 0.0252, 0.1576, 0.4771], ["O", 0.6924, 0.3352, 0.7234], ["Ta", 0.4794, 0.1454, 0.6196], ["O", 0.2484, 0.1934, 0.7594], ["Ta", 0.8473, 0.4375, 0.3536], ["Ta", 0.6177, 0.7706, 0.3749], ["O", 0.0489, 0.9661, 0.8044], ["O", 0.2476, 0.8758, 0.3181], ["Ta", 0.2538, 0.768, 0.659], ["O", 0.29, 0.7928, 0.493], ["O", 0.7658, 0.6009, 0.7153], ["O", 0.5683, 0.8084, 0.4444], ["Ta", 0.8101, 0.1074, 0.3509], ["Ta", 0.8826, 0.2388, 0.7966], ["Ta", 0.3492, 0.8433, 0.8007], ["Ta", 0.113, 0.7282, 0.3536], ["Ta", 0.7344, 0.5816, 0.525], ["O", 0.4431, 0.2016, 0.8145], ["O", 0.717, 0.9515, 0.606], ["Ta", 0.0647, 0.9092, 0.6286], ["Ta", 0.1264, 0.736, 0.5269], ["O", 0.0878, 0.7923, 0.6716], ["Ta", 0.8758, 0.3826, 0.4799], ["O", 0.0347, 0.5656, 0.4953], ["O", 0.2006, 0.657, 0.3912], ["Al", 0.021, 0.3874, 0.6713], ["O", 0.94, 0.2581, 0.6217], ["O", 0.2046, 0.2265, 0.5141], ["O", 0.7451, 0.5695, 0.6093], ["O", 0.6344, 0.1326, 0.6142], ["O", 0.4616, 0.3625, 0.4404], ["O", 0.4332, 0.1741, 0.6981], ["O", 0.7432, 0.7975, 0.7694], ["O", 0.935, 0.7294, 0.5086], ["O", 0.037, 0.3385, 0.4807], ["O", 0.8733, 0.1211, 0.4197], ["O", 0.6864, 0.4372, 0.333], ["O", 0.9157, 0.6447, 0.3848], ["O", 0.7043, 0.2057, 0.8039], ["Ta", 0.2946, 0.2507, 0.686], ["O", 0.6229, 0.071, 0.3569], ["Ta", 0.6212, 0.6325, 0.7397], ["O", 0.1595, 0.685, 0.5919], ["O", 0.31, 0.1047, 0.4555], ["O", 0.2155, 0.1716, 0.8815], ["O", 0.9299, 0.4755, 0.6597], ["Ta", 0.5332, 0.4762, 0.613], ["O", 0.7208, 0.9213, 0.3281], ["O", 0.8858, 0.8534, 0.6264], ["O", 0.0122, 0.5635, 0.918], ["O", 0.4469, 0.6279, 0.7394], ["O", 0.7825, 0.2175, 0.5188], ["O", 0.9363, 0.021, 0.8912], ["O", 0.1793, 0.5492, 0.6742], ["O", 0.7912, 0.7569, 0.8676], ["Ta", 0.3859, 0.7664, 0.431], ["O", 0.5402, 0.4301, 0.537], ["O", 0.1565, 0.4038, 0.9061], ["Ta", 0.357, 0.5634, 0.6721], ["O", 0.577, 0.5923, 0.3633], ["O", 0.0639, 0.2401, 0.817], ["O", 0.9825, 0.4359, 0.4052], ["O", 0.9832, 0.431, 0.8175], ["O", 0.374, 0.2739, 0.6136], ["O", 0.1548, 0.2704, 0.4134], ["Ta", 0.0669, 0.2129, 0.8874], ["O", 0.7546, 0.3639, 0.4241], ["Ta", 0.3758, 0.2473, 0.5022], ["Ta", 0.155, 0.4434, 0.4137], ["O", 0.1721, 0.092, 0.3523], ["Ta", 0.7711, 0.4713, 0.6706], ["O", 0.4744, 0.0397, 0.2649], ["Ta", 0.5177, 0.3974, 0.3688], ["O", 0.795, 0.4527, 0.5269], ["O", 0.8162, 0.0424, 0.8021], ["O", 0.2633, 0.766, 0.7366], ["Ta", 0.796, 0.1307, 0.5832], ["O", 0.2131, 0.3581, 0.6822], ["O", 0.8052, 0.8317, 0.4019], ["Ta", 0.1666, 0.2445, 0.3265], ["O", 0.4683, 0.4388, 0.6918], ["Ta", 0.2435, 0.096, 0.8198], ["O", 0.3503, 0.9534, 0.6369], ["O", 0.0243, 0.9934, 0.4532], ["O", 0.1054, 0.8486, 0.412], ["O", 0.975, 0.1568, 0.3151], ["O", 0.5817, 0.5202, 0.8004], ["O", 0.0009, 0.5753, 0.3099], ["Ta", 0.9042, 0.7675, 0.4343], ["Al", 0.1703, 0.0264, 0.4144], ["O", 0.4812, 0.0021, 0.7571], ["O", 0.3718, 0.3565, 0.3275], ["Al", 0.7152, 0.799, 0.6104], ["O", 0.9378, 0.2846, 0.7278], ["Ta", 0.1024, 0.5229, 0.8727], ["O", 0.2715, 0.9437, 0.8286], ["O", 0.3148, 0.5706, 0.448], ["O", 0.1915, 0.2372, 0.2512], ["O", 0.6083, 0.3426, 0.6301], ["O", 0.7273, 0.6072, 0.4517], ["O", 0.51, 0.8593, 0.8314], ["O", 0.6186, 0.3228, 0.235], ["O", 0.4669, 0.1982, 0.3578], ["O", 0.403, 0.7428, 0.6482], ["Ta", 0.8728, 0.9191, 0.8243], ["O", 0.6722, 0.6981, 0.5524], ["Ta", 0.5517, 0.1873, 0.7621], ["O", 0.2454, 0.6872, 0.8456], ["O", 0.8917, 0.2274, 0.8873], ["O", 0.4483, 0.753, 0.3576], ["O", 0.1339, 0.8996, 0.5621], ["O", 0.1507, 0.0822, 0.659], ["O", 0.6047, 0.6682, 0.6569], ["O", 0.179, 0.4236, 0.3411], ["O", 0.9148, 0.0909, 0.5358], ["Ta", 0.4493, 0.0336, 0.3422], ["O", 0.3908, 0.5148, 0.6023], ["H", 0.2833, 0.276, 0.2389], ["H", 0.4018, 0.9788, 0.2419], ["H", 0.5759, 0.2289, 0.2459], ["H", 0.6477, 0.3742, 0.268], ["H", 0.8191, 0.7638, 0.9044], ["H", 0.5969, 0.9238, 0.8165], ["H", 0.6384, 0.5547, 0.8318], ["H", 0.8116, 0.1504, 0.9013]]}, "structure_after_r2scan": {"lattice_angstrom": [[11.424, 0.0, 0.0], [-5.712, 9.894, 0.0], [0.0, 0.0, 25.016]], "sites_fractional": [["W", 0.2005, 0.7175, 0.0764], ["Se", 0.8679, 0.3849, 0.0082], ["Se", 0.8676, 0.3821, 0.1421], ["W", 0.3676, 0.0496, 0.0747], ["Se", 0.0345, 0.7196, 0.0103], ["Se", 0.0336, 0.7169, 0.1434], ["W", 0.203, 0.2167, 0.075], ["Se", 0.867, 0.8804, 0.0093], ["Se", 0.8664, 0.8836, 0.1428], ["W", 0.3677, 0.5502, 0.0757], ["Se", 0.0351, 0.2162, 0.0086], ["Se", 0.0349, 0.2165, 0.141], ["W", 0.5347, 0.8832, 0.0751], ["Se", 0.2027, 0.5542, 0.0098], ["Se", 0.2002, 0.5492, 0.1427], ["W", 0.5344, 0.3825, 0.0751], ["Se", 0.2, 0.0481, 0.0085], ["Se", 0.203, 0.0516, 0.1424], ["W", 0.7004, 0.7155, 0.076], ["Se", 0.369, 0.3846, 0.0084], ["Se", 0.3681, 0.3832, 0.1419], ["W", 0.8666, 0.0481, 0.0748], ["Se", 0.5345, 0.716, 0.0087], ["Se", 0.5337, 0.7167, 0.1424], ["W", 0.7021, 0.2163, 0.0744], ["Se", 0.3665, 0.8819, 0.0085], ["Se", 0.3686, 0.8842, 0.142], ["W", 0.8681, 0.5501, 0.0759], ["Se", 0.5344, 0.2163, 0.0076], ["Se", 0.5353, 0.215, 0.1409], ["W", 0.0342, 0.8843, 0.0767], ["Se", 0.7019, 0.5501, 0.0088], ["Se", 0.7002, 0.5482, 0.1425], ["W", 0.0345, 0.3847, 0.0748], ["Se", 0.7006, 0.0487, 0.0077], ["Se", 0.7016, 0.0501, 0.1416], ["O", 0.8344, 0.2687, 0.3223], ["O", 0.4428, 0.1527, 0.5482], ["O", 0.3947, 0.9085, 0.4064], ["Ta", 0.0204, 0.1477, 0.4773], ["O", 0.6822, 0.326, 0.7202], ["Ta", 0.4778, 0.1513, 0.621], ["O", 0.2248, 0.1809, 0.7541], ["Ta", 0.8458, 0.4232, 0.3509], ["Ta", 0.6223, 0.7531, 0.3729], ["O", 0.0302, 0.9621, 0.8068], ["O", 0.2416, 0.8661, 0.3234], ["Ta", 0.2479, 0.7709, 0.6572], ["O", 0.2943, 0.7727, 0.4922], ["O", 0.7528, 0.5921, 0.7167], ["O", 0.5749, 0.7911, 0.4427], ["Ta", 0.8074, 0.0904, 0.3489], ["Ta", 0.8689, 0.2409, 0.799], ["Ta", 0.3402, 0.8471, 0.7996], ["Ta", 0.1103, 0.7168, 0.3585], ["Ta", 0.7321, 0.5771, 0.5266], ["O", 0.4256, 0.2031, 0.8112], ["O", 0.703, 0.9453, 0.604], ["Ta", 0.0598, 0.909, 0.6194], ["Ta", 0.1308, 0.7337, 0.5225], ["O", 0.0764, 0.7903, 0.6634], ["Ta", 0.8711, 0.3759, 0.478], ["O", 0.0242, 0.5582, 0.4955], ["O", 0.2017, 0.6432, 0.3917], ["Al", 0.019, 0.3795, 0.6734], ["O", 0.9329, 0.2494, 0.6232], ["O", 0.1996, 0.2192, 0.5131], ["O", 0.7513, 0.5701, 0.6077], ["O", 0.6343, 0.1405, 0.6164], ["O", 0.4723, 0.3538, 0.4413], ["O", 0.4193, 0.1783, 0.6966], ["O", 0.7349, 0.7984, 0.7687], ["O", 0.9249, 0.7191, 0.5118], ["O", 0.03, 0.328, 0.479], ["O", 0.8694, 0.1054, 0.4181], ["O", 0.6872, 0.4189, 0.3292], ["O", 0.9131, 0.636, 0.3884], ["O", 0.6892, 0.2091, 0.8068], ["Ta", 0.2808, 0.2473, 0.6821], ["O", 0.6231, 0.0619, 0.3561], ["Ta", 0.6146, 0.6342, 0.7404], ["O", 0.1584, 0.684, 0.5885], ["O", 0.3103, 0.0962, 0.4596], ["O", 0.2033, 0.1725, 0.8786], ["O", 0.9209, 0.4637, 0.6598], ["Ta", 0.5269, 0.4859, 0.6109], ["O", 0.7118, 0.905, 0.3253], ["O", 0.881, 0.8546, 0.6154], ["O", 0.0208, 0.5818, 0.9166], ["O", 0.4383, 0.63, 0.7388], ["O", 0.7783, 0.2132, 0.5188], ["O", 0.9247, 0.0244, 0.8928], ["O", 0.169, 0.5515, 0.6767], ["O", 0.7571, 0.7602, 0.8701], ["Ta", 0.3912, 0.7472, 0.4301], ["O", 0.5328, 0.426, 0.5375], ["O", 0.1482, 0.407, 0.9043], ["Ta", 0.3429, 0.5596, 0.6733], ["O", 0.5884, 0.5784, 0.3597], ["O", 0.0485, 0.2405, 0.8174], ["O", 0.9805, 0.4319, 0.4057], ["O", 0.9668, 0.4319, 0.8184], ["O", 0.3659, 0.2772, 0.6105], ["O", 0.1449, 0.2533, 0.4137], ["Ta", 0.0589, 0.2164, 0.8883], ["O", 0.7502, 0.3523, 0.4212], ["Ta", 0.3753, 0.2449, 0.5035], ["Ta", 0.1498, 0.4288, 0.4119], ["O", 0.1643, 0.0708, 0.3575], ["Ta", 0.7668, 0.4696, 0.6704], ["O", 0.468, 0.0405, 0.2668], ["Ta", 0.517, 0.3791, 0.3681], ["O", 0.7762, 0.44, 0.5218], ["O", 0.7962, 0.0413, 0.8047], ["O", 0.2545, 0.7772, 0.7339], ["Ta", 0.7897, 0.1273, 0.5835], ["O", 0.1909, 0.3527, 0.6801], ["O", 0.8185, 0.8283, 0.393], ["Ta", 0.1602, 0.2208, 0.3279], ["O", 0.4476, 0.4391, 0.6892], ["Ta", 0.2257, 0.0926, 0.817], ["O", 0.3458, 0.9564, 0.6359], ["O", 0.0194, 0.9796, 0.4559], ["O", 0.1095, 0.8319, 0.4231], ["O", 0.9701, 0.133, 0.3122], ["O", 0.5663, 0.5192, 0.8006], ["O", 0.0003, 0.5704, 0.3119], ["Ta", 0.9012, 0.762, 0.4354], ["Al", 0.1695, 0.0103, 0.4202], ["O", 0.4731, 0.0067, 0.7538], ["O", 0.3583, 0.3482, 0.3413], ["Al", 0.7063, 0.7958, 0.6098], ["O", 0.9255, 0.2812, 0.7299], ["Ta", 0.097, 0.527, 0.8709], ["O", 0.2579, 0.9427, 0.8267], ["O", 0.3146, 0.5509, 0.4454], ["O", 0.2208, 0.2191, 0.2576], ["O", 0.5986, 0.3509, 0.6308], ["O", 0.7185, 0.6225, 0.4551], ["O", 0.5031, 0.8786, 0.8334], ["O", 0.5024, 0.319, 0.2578], ["O", 0.4613, 0.182, 0.3622], ["O", 0.3943, 0.7411, 0.6482], ["Ta", 0.8557, 0.9217, 0.8278], ["O", 0.639, 0.6697, 0.5593], ["Ta", 0.5411, 0.1888, 0.7624], ["O", 0.2419, 0.6842, 0.8392], ["O", 0.8819, 0.2302, 0.8881], ["O", 0.4483, 0.7291, 0.3574], ["O", 0.1384, 0.8988, 0.5547], ["O", 0.1435, 0.0804, 0.6511], ["O", 0.6062, 0.6701, 0.6587], ["O", 0.1594, 0.3982, 0.3396], ["O", 0.9086, 0.0855, 0.5359], ["Ta", 0.4466, 0.0207, 0.3433], ["O", 0.3799, 0.5177, 0.6028], ["H", 0.3175, 0.2523, 0.254], ["H", 0.4155, 0.9776, 0.239], ["H", 0.5088, 0.2369, 0.2573], ["H", 0.5957, 0.3908, 0.2578], ["H", 0.7774, 0.7658, 0.9079], ["H", 0.5914, 0.9406, 0.8188], ["H", 0.6123, 0.5525, 0.8344], ["H", 0.8015, 0.1576, 0.9043]]}, "definitions": "The barrier for holes is the channel's valence edge less the insulator's, and that for electrons is the insulator's conduction edge less the channel's. By our own rule, the glass's valence edge passes over one filled level for every 20 anions, which in oxides usually puts it 0.2 to 0.7 eV under the highest, and with nitrogen can put it further. Its conduction edge passes over up to as many empty levels that are spread over fewer than ten atoms.", "run_times": ["r²SCAN and HSE06 on the channel in our DFT code, 2 runs (3 to 12 atoms): 24 to 45 s each on 16 vCPUs (AMD EPYC, Intel Xeon).", "melt, quench and vibrations of the glass with PET-MAD, 6 runs (102 atoms): 797 to 1,451 s each on 4 vCPUs (AMD EPYC, Intel Xeon).", "r²SCAN relaxation of the glass in our DFT code, 6 runs (102 atoms): 92 to 294 s each on 16 vCPUs (AMD EPYC).", "levels of the glass in our DFT code, once with HSE06 and twice with dielectric-dependent PBE0, 6 runs (102 atoms): 207 to 438 s each on 16 vCPUs (AMD EPYC, Intel Xeon).", "melt and quench of the film with PET-MAD, 16 runs (128 atoms): 969 to 3,145 s each on 4 vCPUs (AMD EPYC, Intel Xeon).", "relaxation of the sheet on the film with PET-MAD and D3, 16 runs (164 atoms): 273 to 1,157 s each on 4 vCPUs (AMD EPYC, Intel Xeon).", "r²SCAN+rVV10 relaxation of the stack in our DFT code, 16 runs (164 atoms): 77 to 345 s each on 16 vCPUs (AMD EPYC, Intel Xeon)."]}